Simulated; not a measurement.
{"formula": "Sc2FeSn6", "space_group": "Cmmm", "property": "Bader charges", "method": {"name": "r²SCAN, with Bader's analysis of the density", "program": "our DFT code", "known_error": "In our tests on over 100 crystals, our DFT code's and VASP's mean charges of an element differed by 0.01 e in the median, and by about 0.3 e at most, in perchlorates, where our DFT code's match a calculation with all the electrons."}, "notes": ["Sites are numbered by element in the order of the structure's list, and are given only where an element's atoms differ by 0.05 e or more.", "A Bader charge is not an oxidation state: in a salt it's usually smaller, and in an alloy it also counts how the atoms share the space.", "Our own script averages the atoms' charges, and gives any maximum of the density on a bond between two like atoms of a non-metal or metalloid to those atoms.", "Electrons between the atoms, as in an electride, count as an atom's unless the density has a maximum there.", "The values leave out spin–orbit coupling.", "The remaining notes are on the crystal's structure and ground state.", "r²SCAN puts the magnetic metals Cr, Fe and Co too low in energy beside many of their compounds, so one that has been made can seem unstable, most of all where that element is among its competing phases. r²SCAN puts grey tin, the reference for Sn, about 0.1 eV per atom too far below white tin, the metal (against the real difference in Mehl et al., arXiv:2010.07168). So a metal's formation energy can be about 0.1 eV too high for each Sn atom, as our fit to measured intermetallics also finds, with a wide scatter. That changes its energy above the hull only where elemental Sn is a competing phase.", "r²SCAN can give a metal moments that are too large, or that the real one lacks, and can choose the wrong order."], "structure": {"cell": {"a": 4.285, "b": 22.425, "c": 4.3}, "sites": [["Sc", "4i", 0, 0.1798, 0], ["Fe", "2c", 0.5, 0, 0.5], ["Sn", "4i", 0, 0.4253, 0], ["Sn", "4j", 0, 0.0752, 0.5], ["Sn", "4j", 0, 0.2945, 0.5]], "relaxed_in": "r²SCAN", "starting_structure": "a guess, made by putting other elements into a structure that a learned potential had relaxed, and scaling its cell"}, "values": {"mean_charges_e": {"Sc": 1.44, "Fe": -0.07, "Sn": -0.47}, "charges_of_unlike_sites_e": {"Sn1": -0.24, "Sn2": -0.24, "Sn3": -0.93}, "mean_basin_volumes_Å3": {"Sc": 13.2, "Fe": 14.7, "Sn": 27.6}}, "ground_state": {"method": "r²SCAN", "program": "our DFT code", "energy_above_hull_meV_per_atom": 68, "magnetic_order": "antiferromagnetic"}, "run_times": {"this_property": ["Our DFT code, r²SCAN single point with Bader charges (18 atoms, 240 k-points, spin-polarised): 2.2 min on 16 vCPUs (AMD EPYC)."]}}